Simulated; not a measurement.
{"formula": "Ba2HfO2S2", "space_group": "I4/mmm", "property": "refractive index and optical absorption", "method": {"name": "r²SCAN by independent particles, moved to HSE06's gap, without excitons, local fields, phonons or spin–orbit coupling", "program": "dft", "known_error": "In our tests on 54 crystals with direct gaps over 1.2 eV, it missed the refractive index measured below the gap by 3% on average, while Abbe numbers were about a quarter too high, and absorption near the edge was often only half the measured."}, "notes": ["The onsets share the error of HSE06's gap. In our tests on 150 semiconductors to which it gave 1 to 4 eV, HSE06 missed the measured gap by 0.3 eV on average, and was up to about 1 eV too narrow in ionic ones.", "Coordinates of k are in the reciprocal axes of the conventional cell.", "The remaining notes are on the crystal's structure and ground state.", "The gap in r²SCAN is typically 20 to 30% too narrow, by our tests.", "With spin–orbit coupling a gap in r²SCAN is usually too narrow, so it needn't be nearer the real one than the gap without."], "caution": "Some of these results are doubtful; see the notes after them.", "structure": {"cell": {"a": 4.314, "c": 15.804}, "sites": [["Ba", "4e", 0, 0, 0.3682], ["Hf", "2a", 0, 0, 0], ["O", "4c", 0, 0.5, 0], ["S", "4e", 0, 0, 0.1627]], "relaxed_in": "r²SCAN", "starting_structure": "a calculated one from the Alexandria database"}, "values": {"refractive_index_at_long_wavelengths": 2.21, "electronic_permittivity": 4.86, "refractive_index_at_589_nm": 2.29, "refractive_index_at_589_nm_by_polarisation": {"across c": 2.25, "along c": 2.36}, "birefringence_at_long_wavelengths": 0.084, "birefringence_at_589_nm": 0.106, "abbe_number": 20, "onset_of_direct_absorption_at_1_per_μm_eV": 3.66, "onset_above_band_gap_eV": 0.03, "onset_of_direct_absorption_at_10_per_μm_eV": 4.22, "direct_absorption_at_589_nm_per_μm": 0, "efficiency_of_an_ideal_solar_cell_0.5_μm_thick_by_direct_absorption_percent": 0.6}, "ground_state": {"method": "r²SCAN", "program": "dft", "energy_above_hull_meV_per_atom": 87, "magnetic_order": "none"}, "notes_on_the_results": {"notes": ["Every transition is moved up by 0.67 eV, which makes the least direct gap 3.66 eV, as in HSE06. The band gap in HSE06 is 3.63 eV, and without phonons nothing is absorbed between the two.", "The transition across r²SCAN's least direct gap, at a point near k = (0.04, 0.04, 0), is allowed: its Kane energy 2|p|²/m is 1.14 eV, as a mean over polarisations (0.00 across c and 3.4 along c).", "The polarisations' onsets lie close together: their spread, from where one reaches 1 per μm to where all do, is 0.07 eV.", "Up to 11 eV, the mean ε₂, smoothed by 0.1 eV, has peaks of 4.9 at 5.1 eV, 8.8 at 7.5 eV and 8.2 at 8.4 eV.", "Spin–orbit coupling, which is left out, narrows the least direct gap by 0.13 eV, and may move the onsets by as much."]}, "run_times": {"this_property": ["HSE06 single point with band energies (7 atoms, 64 k-points, bands at 3 k-points): 12 s on 16 vCPUs (AMD EPYC).", "r²SCAN single point with independent-particle optics (7 atoms, 147 k-points, 79 bands, k·p interpolation between the k-points): 25 s on 4 vCPUs (AMD EPYC).", "r²SCAN single point with independent-particle optics (7 atoms, 147 k-points, 1 k-point for the optics, 29 empty bands): 8 s on 4 vCPUs (AMD EPYC).", "Together these used 5.4 vCPU-minutes."]}}